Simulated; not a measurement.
{"formula": "YAuSe2", "space_group": "Ima2", "property": "band gap", "method": {"name": "HSE06, without phonons or spin–orbit coupling, but for the values that name the coupling", "program": "dft", "known_error": "In our tests on 150 semiconductors to which it gave 1 to 4 eV, HSE06 missed the measured gap by 0.3 eV on average, and was up to about 1 eV too narrow in ionic ones."}, "notes": ["The change that spin–orbit coupling makes to the gap is from HSE06 made self-consistent with it.", "In our tests on 16 gaps under 4 eV, HSE06 with the coupling was 0.2 eV narrower than measured on average, and it can be 1 eV narrower in an ionic crystal.", "Coordinates of k are in the reciprocal axes of the conventional cell."], "caution": "The crystal's structure or ground state is in some doubt; see the notes after the results.", "structure": {"cell": {"a": 7.841, "b": 3.903, "c": 12.495}, "sites": [["Y", "4b", 0.25, 0.0148, 0], ["Au", "4a", 0, 0, 0.1957], ["Se", "4a", 0, 0, 0.4237], ["Se", "4b", 0.25, 0.6041, 0.1844]], "relaxed_in": "r²SCAN", "starting_structure": "a calculated one from the Alexandria database"}, "values": {"band_gap_eV": 1.48, "gap_type": "indirect", "valence_top_at": "Γ", "conduction_bottom_at": "zone-boundary point k = (0.5, 0.5, 0)", "least_direct_gap_eV": 1.66, "least_direct_gap_at": "zone-boundary point k = (0.5, 0.5, 0)", "band_gap_with_spin_orbit_eV": 1.39, "least_direct_gap_with_spin_orbit_eV": 1.57}, "ground_state": {"method": "r²SCAN", "program": "dft", "energy_above_hull_meV_per_atom": 88, "band_gap_eV": 1.08, "band_gap_with_spin_orbit_eV": 0.98, "magnetic_order": "none"}, "notes_on_the_results": {"notes": ["The remaining notes are on the crystal's structure and ground state.", "Another structure of this formula, one built by analogy with a form of YAgSe₂, in space group Pnma, lies 32 meV per atom below the crystal."]}, "run_times": {"this_property": ["HSE06 single point with band energies (8 atoms, 128 k-points, bands at 5 k-points): 49 s on 16 vCPUs (AMD EPYC).", "HSE06 single point with band energies (8 atoms, 36 k-points, bands at 3 k-points): 23 s on 16 vCPUs (Intel Xeon).", "HSE06+SOC single point with band energies (8 atoms, 36 k-points, bands at 3 k-points): 6.0 min on 16 vCPUs (Intel Xeon).", "Together these used 1.9 vCPU-hours."]}}